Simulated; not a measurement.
{"formula": "SrPd4Au2", "space_group": "I4/mmm", "property": "relaxed structure and formation energy", "method": {"name": "r²SCAN", "program": "dft", "known_error": "On alloys and other crystals with few anions or none in our tests, it missed measured formation enthalpies by 0.05 eV per atom and volumes by 1.5% on average. Its competing phases and elements may have used any of our builds. Put on one zero, their energies agreed within 0.13 meV per atom in nine of ten, but about one magnetic run in fifty ended in another state."}, "notes": ["A learned potential took the relaxation's first steps, and DFT finished it. No distortion of lower symmetry was looked for, except any that an order of spins or orbitals brings, so the crystal may be unstable against one.", "The values with spin–orbit coupling rest on a further run, with no atom moved. All the others leave it out.", "The hull is built from a list of measured and predicted phases of these elements, in the same method. Most of those were relaxed by a learned potential and then loosely by DFT, which in a few left the potential's cell as it was.", "In our tests the cohesive energies of 22 transition metals missed by 0.4 eV per atom on average, and a compound carries its elements' errors in proportion.", "The states at the Fermi level are averaged over about 0.1 eV.", "The formation energy is relative to fcc Sr (ferromagnetic in r²SCAN, unlike the real metal; the moments lower that metal by about 8 meV per Sr atom), fcc Pd (ferromagnetic in r²SCAN, unlike the real metal; the moments lower that metal by about 10 meV per Pd atom) and fcc Au.", "Our list of phases has no other structure of this formula, so none was compared."], "structure": {"cell": {"a": 6.884, "c": 5.414}, "sites": [["Sr", "2a", 0, 0, 0], ["Pd", "8h", 0.3018, 0.3018, 0], ["Au", "4d", 0, 0.5, 0.25]], "relaxed_in": "r²SCAN", "before_relaxation": {"source": "a calculated one from the Alexandria database", "space_group": "I4/mmm", "cell": {"a": 6.972, "c": 5.445}, "sites": [["Sr", "2a", 0, 0, 0], ["Pd", "8h", 0.302, 0.302, 0], ["Au", "4d", 0, 0.5, 0.25]]}}, "values": {"formation_energy_eV_per_atom": -0.367, "energy_above_hull_meV_per_atom": 77, "cohesive_energy_eV_per_atom": 3.94, "band_gap_eV": 0.0, "states_at_fermi_level_per_eV_per_atom": 0.32, "unenhanced_sommerfeld_coefficient_mJ_per_K2_per_mol_of_atoms": 0.75, "density_g_per_cm3": 11.74, "volume_Å3_per_atom": 18.33, "magnetic_order": "none", "formation_energy_with_spin_orbit_eV_per_atom": -0.374, "band_gap_with_spin_orbit_eV": 0.0, "states_at_fermi_level_with_spin_orbit_per_eV_per_atom": 0.32, "dimensions_of_bonding": 3, "is_polar": false, "nearest_neighbours_Å": {"Au–Au": 2.71, "Pd–Pd": 2.73, "Sr–Pd": 2.94}, "neighbours": {"Sr": "12 Pd (4 at 2.94 and 8 at 3.32 Å)", "Pd": "4 Pd (2 at 2.73 and 2 at 2.89 Å), 4 Au at 2.83 Å and 3 Sr (1 at 2.94 and 2 at 3.32 Å)", "Au": "2 Au at 2.71 Å and 8 Pd at 2.83 Å"}, "shortest_distances_of_other_pairs_Å": {"Sr–Au": 3.7}, "lowest_mixture_of_other_formulas": [{"formula": "SrPd3Au2", "space_group": "P6/mmm", "share_of_atoms": 0.857, "formation_energy_eV_per_atom": -0.519, "structure_is_from": "OQMD"}, {"formula": "Pd", "share_of_atoms": 0.143}], "energy_above_that_mixture_meV_per_atom": 77}, "notes_on_the_results": {"notes": ["No lower state came from starting with parallel spins."]}, "run_times": {"relaxation_and_ground_state": ["The learned potential PET-MAD, first guess at the structure, which DFT may not use (7 atoms): 11 s on 4 vCPUs (AMD EPYC).", "r²SCAN single point, 5 runs (7 atoms): from 8 s (256 k-points, light settings) to 16 s (9×9×9 k-mesh) on 4 vCPUs (Intel Xeon), summing to 59 s.", "r²SCAN relaxation (7 atoms, 7×7×7 k-mesh, 5 steps): 16 s on 4 vCPUs (Intel Xeon).", "r²SCAN relaxation (7 atoms, 9×9×9 k-mesh, 4 steps): 16 s on 16 vCPUs (Intel Xeon).", "r²SCAN single point with band energies (7 atoms, 320 k-points, bands at 163 k-points): 23 s on 4 vCPUs (Intel Xeon).", "r²SCAN single point with density of states (7 atoms, 6×6×6 k-mesh, 12×12×12 k-mesh for the density of states): 20 s on 4 vCPUs (Intel Xeon).", "r²SCAN+SOC single point with density of states (7 atoms, 6×6×6 k-mesh, 12×12×12 k-mesh for the density of states): 33 s on 16 vCPUs (Intel Xeon).", "Together these used 22 vCPU-minutes."]}}